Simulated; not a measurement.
{"formula": "ZnAl2O4", "space_group": "Fd-3m", "property": "the elastic constants, and the bulk, shear and Young's moduli", "method": {"name": "small strains, starting from the crystal as relaxed in r²SCAN", "program": "VASP 6.6.1", "run_in": "r²SCAN", "as_run": ["VASP strained the relaxed crystal, in r²SCAN."], "in_general": "The cell is strained slightly along each independent direction, its atoms are relaxed, and the elastic constants are read from the stresses, in the ground state's own method and magnetic order. The moduli are Hill's means for a dense polycrystal at 0 K. They say how a perfect crystal gives at first, and nothing of when it yields or breaks. Our DFT code, VASP or ABINIT gives the forces and stresses, and our own scripts fit the constants to them. Outside our DFT code they also relax the atoms, and they correct VASP's stress for its cutoff."}, "notes": ["VASP strained the relaxed crystal, in r²SCAN."], "values": {"bulk_modulus_in_GPa": 213, "shear_modulus_in_GPa": 110, "Young's_modulus_in_GPa": 282}, "structure": {"origin_choice": 2, "cell": {"a": 8.078}, "sites": [["Zn", "8a", 0.125, 0.125, 0.125], ["Al", "16d", 0.5, 0.5, 0.5], ["O", "32e", 0.2642, 0.2642, 0.2642]], "relaxed_in": "r²SCAN", "starting_structure": "a measured one from the Crystallography Open Database"}, "notes_on_the_results": {"notes": ["Elastic constants in GPa (atoms relaxed under strains of about 1%): C₁₁ = 307, C₁₂ = 166, C₄₄ = 149.", "A polycrystal, by Hill's mean: bulk modulus 213 GPa, shear modulus 110 GPa, Young's modulus 282 GPa, Poisson's ratio 0.28."]}, "run_times": {"this_calculation": ["The learned potential PET-OMat, finite-difference Hessian to precondition DFT's relaxation, 3 runs (14 atoms): 8 to 12 s each on 4 vCPUs (Intel Xeon), summing to 31 s.", "VASP, r²SCAN relaxation in a fixed cell for the elastic constants, 2 runs (14 atoms, 5×5×5 k-mesh, 3 steps): 3.0 to 5.0 min each on 16 vCPUs.", "VASP, r²SCAN relaxation in a fixed cell for the elastic constants (14 atoms, 5×5×5 k-mesh, 2 steps): 2.3 min on 4 vCPUs (Intel Xeon).", "Together these used 2.3 vCPU-hours."]}}